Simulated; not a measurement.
{"formula": "NbF5", "space_group": "Pnma", "property": "refractive index and optical absorption", "method": {"name": "r²SCAN+rVV10 by independent particles, moved to HSE06's gap, without excitons, local fields, phonons or spin–orbit coupling", "program": "dft", "known_error": "In our tests on 54 crystals with direct gaps over 1.2 eV, it missed the refractive index measured below the gap by 3% on average, while Abbe numbers were about a quarter too high, and absorption near the edge was often only half the measured."}, "notes": ["Local fields would lower the index and the absorption most for light polarised perpendicular to its chains.", "The onsets share the error of HSE06's gap. We have no test on such crystals, and in our tests on other compounds of early transition metals HSE06 was usually wider than the measured gap, mostly an edge of absorption, by 0.4 to 1.0 eV.", "Coordinates of k are in the reciprocal axes of the conventional cell.", "The remaining notes are on the crystal's structure and ground state.", "The gap of a halide in r²SCAN+rVV10 is typically 25 to 35% too narrow, by our tests."], "values": {"refractive_index_at_long_wavelengths": 1.55, "electronic_permittivity": 2.42, "refractive_index_at_589_nm": 1.57, "refractive_index_at_589_nm_by_polarisation": {"along a": 1.57, "along b": 1.56, "along c": 1.58}, "birefringence_at_long_wavelengths": 0.02, "birefringence_at_589_nm": 0.021, "abbe_number": 53, "onset_of_direct_absorption_at_1_per_μm_eV": 7.04, "onset_above_band_gap_eV": 0.03, "onset_of_direct_absorption_at_10_per_μm_eV": 7.88, "direct_absorption_at_589_nm_per_μm": 0, "efficiency_of_an_ideal_solar_cell_0.5_μm_thick_by_direct_absorption_percent": 0.0}, "structure": {"cell": {"a": 13.344, "b": 5.642, "c": 4.813}, "sites": [["Nb", "4c", 0.0946, 0.25, 0.1783], ["F", "4a", 0, 0, 0], ["F", "4c", 0.1461, 0.25, 0.8189], ["F", "4c", 0.4927, 0.25, 0.0578], ["F", "8d", 0.1718, 0.0064, 0.3082]], "relaxed_in": "r²SCAN+rVV10", "starting_structure": "a guess, made by putting other elements into another crystal's structure, and relaxing or resizing it with learned potentials"}, "ground_state": {"method": "r²SCAN+rVV10", "program": "dft", "energy_above_hull_meV_per_atom": 14, "magnetic_order": "none"}, "notes_on_the_results": {"notes": ["Every transition is moved up by 1.48 eV, which makes the least direct gap 7.04 eV, as in HSE06. The band gap in HSE06 is 7.01 eV, and without phonons nothing is absorbed between the two.", "The transition across r²SCAN+rVV10's least direct gap, at the zone-boundary point k = (0.5, 0, 0.5), is weak: its Kane energy 2|p|²/m is 0.07 eV, as a mean over polarisations (0.02 along a, 0.00 along b and 0.17 along c). Several states lie at each end, and the Kane energy is summed over those at one end. The first transition at that point whose mean Kane energy is 1 eV or more lies 1.00 eV higher.", "Some polarisation reaches 1 per μm at 7.04 eV, and at 7.34 eV all of them do, a spread of 0.30 eV. By axis, it is first reached at 7.06 eV along a, 7.34 eV along b and 7.04 eV along c. In between, the strongest absorption falls back to 1.6 per μm, at 7.34 eV.", "Up to 14 eV, the mean ε₂, smoothed by 0.1 eV, has peaks of 5.5 at 8.3 eV, 0.85 at 10.1 eV and 4.7 at 12.1 eV.", "The remaining notes are on the crystal's structure and ground state.", "The crystal's relaxation began in space group P2_12_12_1 with 24 atoms in the primitive cell, and ended within 0.03 Å of the higher symmetry of space group Pnma.", "Started from a learned potential's guess instead, DFT relaxes the crystal into another form, with space group P2_12_12_1 and 13.76 Å³ per atom, which is 3 meV per atom lower.", "The crystal lies 14 meV per atom above another structure of this formula, one from the Materials Project in space group C2/m."]}, "run_times": {"this_property": ["HSE06 single point with band energies (24 atoms, 18 k-points, bands at 7 k-points): 28 s on 16 vCPUs (AMD EPYC).", "r²SCAN+rVV10 single point with independent-particle optics (24 atoms, 60 k-points, 30-point k-mesh for the optics, 197 bands, k·p interpolation between the k-points): 2.1 min on 4 vCPUs (AMD EPYC).", "r²SCAN+rVV10 single point with independent-particle optics (24 atoms, 60 k-points, 1 k-point for the optics, 72 empty bands): 65 s on 4 vCPUs (AMD EPYC).", "Together these used 20 vCPU-minutes."]}}